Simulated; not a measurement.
{"formula": "NiCO3", "space_group": "R-3c", "property": "surface energy and band edges", "of": {"face": "(1 0 -1 0)", "termination": "O, with NiCO at 0.22 Å beneath it as cut"}, "method": {"name": "r²SCAN+U (U = 2.4 eV on Ni) on a slab, with HSE06 for the band edges that are marked so", "program": "dft", "known_error": "Magnets with a gap are untested, and on ten faces of other crystals ionisation energies were on average 0.8 eV too low in r²SCAN and 0.4 eV off in HSE06, and up to 1.7 and 1.1 too low. No slab in those tests had a U."}, "notes": ["The slab was started in the crystal's magnetic order, and no other was tried at the face.", "The band edges are the crystal's own, and leave out the face's states in the gap.", "The moments are sizes, for each element's outermost atoms, however deep those lie. Each is within a sphere whose radius is about 0.4 of its atom's shortest bond, so a change in that bond at the face changes the value by that alone.", "The cut breaks 11.8 Ni–O (2.08 Å) and 5.9 C–O (1.28 Å) bonds per nm², for the two new faces together.", "With a U, the d or f electrons at a face may have several states, and no other was sought.", "The slab is bare and stoichiometric. A learned potential (PET-OMat) chose its cut and starting positions, from which r²SCAN+U relaxed it, with its middle held. A reconstruction may have been missed.", "The remaining notes are on the crystal's structure and ground state.", "In our tests on oxides of divalent Mn or Ni, the gap in r²SCAN with a U was mostly too narrow, by up to 1.8 eV.", "r²SCAN+U can choose the wrong magnetic order, or give one to a crystal that really has none."], "caution": "Some of these results are doubtful; see the notes after them.", "structure": {"cell": {"a": 4.607, "c": 14.694}, "sites": [["Ni", "6b", 0, 0, 0], ["C", "6a", 0, 0, 0.25], ["O", "18e", 0.2787, 0, 0.25]], "relaxed_in": "r²SCAN+U (U = 2.4 eV on Ni)", "starting_structure": "a measured one from the Crystallography Open Database", "slab": {"atoms": 120, "thickness_A": 16.0, "surface_cell": {"a": 4.61, "b": 14.69, "gamma": 90.0}}}, "values": {"surface_energy_J_per_m2": 1.09, "ionisation_energy_eV": 7.36, "electron_affinity_eV": 3.3, "ionisation_energy_hse06_eV": 8.16, "electron_affinity_hse06_eV": 2.78, "gap_at_face_eV": 2.78, "filled_surface_states_above_valence_top_eV": 0.43, "empty_surface_states_below_conduction_bottom_eV": 0.85, "tensile_surface_stress_averaged_over_directions_N_per_m": 0.1, "outer_atoms_move_out_from_slab_middle_A": {"O": -0.04}, "moment_within_spheres_of_topmost_atoms_μB": {"Ni": 1.65}, "their_moment_within_spheres_in_the_crystal_μB": {"Ni": 1.72}}, "ground_state": {"method": "r²SCAN+U", "program": "dft", "energy_above_hull_meV_per_atom": 0, "magnetic_order": "antiferromagnetic"}, "notes_on_the_results": {"notes": ["Relaxing forms new C–O bonds of 1.32 Å in place of severed ones.", "The face's states suggest that broken C–O bonds are left dangling, and a face that rebonds can have a far lower energy and other band edges.", "The remaining notes are on the crystal's structure and ground state.", "In rougher runs, whose k-points may differ, another magnetic order has nearly the lowest one's energy, and a gap in r²SCAN+U that is about 0.4 eV narrower."]}, "run_times": {"this_property": ["The learned potential PET-OMat, first guess at the structure, which DFT may not use (10 atoms): 8 s on 4 vCPUs (Intel Xeon).", "The learned potential PET-OMat, screening and relaxations of candidate slabs, 3 runs (at most 96 atoms): from 72 s (1 face) to 3.5 min (13 faces) on 16 vCPUs (Intel Xeon), summing to 6.3 min.", "r²SCAN+U relaxation in a fixed cell, 6 runs (spin-polarised, cell with vacuum): from 24 s (40 atoms, 12 k-points, 5 steps) to 2.9 min (120 atoms, 8 k-points, 5 steps) on 16 vCPUs (AMD EPYC), summing to 7.8 min.", "r²SCAN+U single point, 9 runs (spin-polarised, cell with vacuum): from 16 s (40 atoms, 6 k-points) to 1.9 min (120 atoms, 10 k-points) on 16 vCPUs (AMD EPYC), summing to 7.3 min.", "r²SCAN+U single point, 3 runs (10 atoms, spin-polarised): from 14 s (150 k-points) to 23 s (190 k-points) on 4 vCPUs (AMD EPYC), summing to 53 s.", "r²SCAN+U single point with band energies, 3 runs (spin-polarised, cell with vacuum): from 75 s (60 atoms, 15 k-points, bands at 29 k-points) to 3.8 min (120 atoms, 10 k-points, bands at 22 k-points) on 16 vCPUs (AMD EPYC), summing to 7.5 min.", "r²SCAN+U single point with band energies, 2 runs (10 atoms, bands at 1 k-point, spin-polarised): 7 s (4×4×4 k-mesh) and 8 s (108 k-points) on 4 vCPUs (AMD EPYC).", "HSE06 single point with band energies (10 atoms, 4×4×4 k-mesh, bands at 2 k-points, spin-polarised): 19 s on 16 vCPUs (AMD EPYC).", "HSE06 single point, 3 runs (spin-polarised, cell with vacuum): from 15 min (40 atoms, 6 k-points) to 78 min (70 atoms, 6 k-points) on 16 vCPUs (AMD EPYC), summing to 2.5 h.", "Together these used 48 vCPU-hours.", "These runs were for 3 cuts of its faces together."]}}